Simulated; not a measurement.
{"formula": "YPd3Ge2", "space_group": "C2/m", "property": "Bader charges", "method": {"name": "r²SCAN, with Bader's analysis of the density", "program": "our DFT code", "known_error": "In our tests on over 100 crystals, our DFT code's and VASP's mean charges of an element differed by 0.01 e in the median, and by about 0.3 e at most, in perchlorates, where our DFT code's match a calculation with all the electrons."}, "notes": ["Sites are numbered by element in the order of the structure's list, and are given only where an element's atoms differ by 0.05 e or more.", "A Bader charge is not an oxidation state: in a salt it's usually smaller, and in an alloy it also counts how the atoms share the space.", "Our own script averages the atoms' charges, and gives any maximum of the density on a bond between two like atoms of a non-metal or metalloid to those atoms.", "Electrons between the atoms, as in an electride, count as an atom's unless the density has a maximum there."], "structure": {"cell": {"a": 16.598, "b": 4.017, "c": 9.955, "beta": 108.13}, "sites": [["Y", "2a", 0, 0, 0], ["Y", "4i", 0.1539, 0, 0.6958], ["Pd", "2d", 0, 0.5, 0.5], ["Pd", "4i", 0.0405, 0, 0.3297], ["Pd", "4i", 0.2185, 0, 0.3912], ["Pd", "4i", 0.3194, 0, 0.0369], ["Pd", "4i", 0.3803, 0, 0.8042], ["Ge", "4i", 0.1982, 0, 0.1319], ["Ge", "4i", 0.3627, 0, 0.5461], ["Ge", "4i", 0.4603, 0, 0.2174]], "relaxed_in": "r²SCAN", "starting_structure": "a calculated one from the Alexandria database"}, "values": {"mean_charges_e": {"Y": 1.8, "Pd": -0.56, "Ge": -0.05}, "charges_of_unlike_sites_e": {"Pd1": -0.54, "Pd2": -0.53, "Pd3": -0.55, "Pd4": -0.63, "Pd5": -0.56, "Ge1": 0.02, "Ge2": 0.08, "Ge3": -0.26}, "mean_basin_volumes_Å3": {"Y": 15.6, "Pd": 18.7, "Ge": 16.8}}, "ground_state": {"method": "r²SCAN", "program": "our DFT code", "energy_above_hull_meV_per_atom": 0, "magnetic_order": "none"}, "run_times": {"this_property": ["Our DFT code, r²SCAN single point with Bader charges (18 atoms, 288 k-points): 25 s on 16 vCPUs (AMD EPYC)."]}}